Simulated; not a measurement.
{"formula": "Ba2Au3In4Bi", "space_group": "P-4m2", "property": "relaxed structure and formation energy", "method": {"name": "r²SCAN", "program": "dft", "known_error": "On alloys and other crystals with few anions or none in our tests, it missed measured formation enthalpies by 0.05 eV per atom and volumes by 1.5% on average. Its competing phases and elements may have used any of our builds. Put on one zero, their energies agreed within 0.13 meV per atom in nine of ten, but about one magnetic run in fifty ended in another state."}, "notes": ["A learned potential took the relaxation's first steps, and DFT finished it. No distortion of lower symmetry was looked for, except any that an order of spins or orbitals brings, so the crystal may be unstable against one.", "The values with spin–orbit coupling rest on a further run, with no atom moved. All the others leave it out.", "The hull is built from a list of measured and predicted phases of these elements, in the same method. Most of those were relaxed by a learned potential and then loosely by DFT, which in a few left the potential's cell as it was.", "In our tests the cohesive energies of 22 transition metals missed by 0.4 eV per atom on average, and a compound carries its elements' errors in proportion.", "Without spin–orbit coupling, which lowers free atoms of Tl, Pb, Bi and Po, the cohesive energy is too high.", "The states at the Fermi level are averaged over about 0.1 eV.", "A label such as Au1 counts that element's sites, in the structure's order.", "Our list of phases has no other structure of this formula, so none was compared."], "values": {"formation_energy_eV_per_atom": -0.603, "energy_above_hull_meV_per_atom": 58, "cohesive_energy_eV_per_atom": 3.23, "band_gap_eV": 0.0, "states_at_fermi_level_per_eV_per_atom": 0.38, "unenhanced_sommerfeld_coefficient_mJ_per_K2_per_mol_of_atoms": 0.89, "density_g_per_cm3": 9.15, "volume_Å3_per_atom": 27.82, "magnetic_order": "none", "formation_energy_with_spin_orbit_eV_per_atom": -0.606, "band_gap_with_spin_orbit_eV": 0.0, "states_at_fermi_level_with_spin_orbit_per_eV_per_atom": 0.41, "dimensions_of_bonding": 3, "is_polar": false, "nearest_neighbours_Å": {"Au–In": 2.73, "In–Bi": 2.97, "Ba–In": 3.68}, "neighbours": {"Ba": "8 In (4 at 3.68 and 4 at 3.76 Å), 6 Au (4 at 3.75 and 2 at 3.84 Å) and 2 Bi at 3.84 Å", "Au1": "4 In at 2.97 Å, 4 Bi at 3.46 Å and 4 Ba at 3.84 Å [distorted cuboctahedron]", "Au2": "5 In (1 at 2.73 and 4 at 2.82 Å) and 4 Ba at 3.75 Å", "In1 and In2": "4 Au at 2.82 Å, 4 In at 3.46 Å and 4 Ba at 3.76 Å [distorted cuboctahedron]", "In3": "3 Au (1 at 2.73 and 2 at 2.97 Å), 2 Bi at 2.97 Å and 4 Ba at 3.68 Å", "Bi": "4 In at 2.97 Å, 4 Au at 3.46 Å and 4 Ba at 3.84 Å [distorted cuboctahedron]"}, "lowest_mixture_of_other_formulas": [{"formula": "BaAuBi", "space_group": "P6_3/mmc", "share_of_atoms": 0.3, "formation_energy_eV_per_atom": -0.934}, {"formula": "Ba4Au9In13", "space_group": "P-6m2", "share_of_atoms": 0.289, "formation_energy_eV_per_atom": -0.584, "structure_is_by_analogy": true}, {"formula": "BaAuIn3", "space_group": "I4mm", "share_of_atoms": 0.278, "formation_energy_eV_per_atom": -0.616, "structure_is_by_analogy": true}, {"formula": "AuIn2", "space_group": "Fm-3m", "share_of_atoms": 0.133, "formation_energy_eV_per_atom": -0.312, "structure_is_from": "the Materials Project"}], "energy_above_that_mixture_meV_per_atom": 58}, "structure": {"cell": {"a": 4.887, "c": 11.651}, "sites": [["Ba", "2g", 0, 0.5, 0.2543], ["Au", "1a", 0, 0, 0], ["Au", "2g", 0, 0.5, 0.6211], ["In", "1c", 0.5, 0.5, 0.5], ["In", "1d", 0, 0, 0.5], ["In", "2g", 0, 0.5, 0.8552], ["Bi", "1b", 0.5, 0.5, 0]], "relaxed_in": "r²SCAN", "before_relaxation": {"source": "a calculated one from the Alexandria database", "space_group": "P-4m2", "cell": {"a": 4.94, "c": 11.766}, "sites": [["Ba", "2g", 0, 0.5, 0.2548], ["Au", "1a", 0, 0, 0], ["Au", "2g", 0, 0.5, 0.6221], ["In", "1c", 0.5, 0.5, 0.5], ["In", "1d", 0, 0, 0.5], ["In", "2g", 0, 0.5, 0.8559], ["Bi", "1b", 0.5, 0.5, 0]]}}, "notes_on_the_results": {"notes": ["The formation energy is relative to bcc Ba, fcc Au, tetragonal In and rhombohedral Bi.", "No lower state came from starting with parallel spins."]}, "run_times": {"relaxation_and_ground_state": ["The learned potential PET-MAD, first guess at the structure, which DFT may not use (10 atoms): 11 s on 4 vCPUs (AMD EPYC).", "r²SCAN single point, 5 runs (10 atoms): from 12 s (147 k-points, light settings) to 29 s (294 k-points) on 4 vCPUs (AMD EPYC), summing to 99 s.", "r²SCAN relaxation (10 atoms, 128 k-points, 4 steps): 25 s on 4 vCPUs (AMD EPYC).", "r²SCAN relaxation (10 atoms, 294 k-points, 5 steps): 18 s on 16 vCPUs (AMD EPYC).", "r²SCAN single point with band energies (10 atoms, 192 k-points, bands at 102 k-points): 24 s on 16 vCPUs (AMD EPYC).", "r²SCAN single point with density of states (10 atoms, 72 k-points, 576-point k-mesh for the density of states): 32 s on 4 vCPUs (AMD EPYC).", "r²SCAN+SOC single point with density of states (10 atoms, 72 k-points, 576-point k-mesh for the density of states): 36 s on 16 vCPUs (AMD EPYC).", "Together these used 32 vCPU-minutes."]}}